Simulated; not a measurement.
{"formula": "CaHg2", "space_group": "P6/mmm", "property": "orbital make-up of the electronic states", "method": {"name": "r²SCAN, with Löwdin's projections of the states", "program": "our DFT code", "known_error": "In our tests on 61 crystals, our DFT code and VASP agreed within 0.05 eV on a centre and 1 point on a share nine times in ten, but another choice of orbitals often changes a share by 10 to 60% of itself, and typically moves a centre by 0.1 eV, or by 0.3 for an early metal's d and 0.7 for a metal's p."}, "notes": ["Our DFT code projects the states on free atoms' orbitals, made orthogonal by Löwdin's method, and our own script averages over energy, so counts and shares are approximate.", "A shell's centre is the mean energy of the middle 80% of its filled states, over all its element's atoms, and its marks are the means around their 10% and 90% points. Its count includes its share of the bonds, so a formally empty shell has one too.", "Energies are from the Fermi level, and states are counted down to −17 eV. A shell may have gaps between its marks, so its centre is a mean and needn't be a level. Weight in a distant band can pull a mark far out, and the centre too.", "Densities of states are of both spins, and are converged to about 5%, except beside narrow peaks and in dips. Those at the Fermi level are averaged over about 0.1 eV, so beside a steep edge they take in its tail.", "The empty d shell of Ca is projected on for the shares, and not for the counts.", "The d shell of Ca is wide enough to take in part of the neighbours' states, so its weight at the Fermi level can be too high.", "These states are calculated without spin–orbit coupling, which would split Hg 5d."], "caution": "Some of these results are doubtful; see the notes after them.", "structure": {"cell": {"a": 4.94, "c": 3.576}, "sites": [["Ca", "1a", 0, 0, 0], ["Hg", "2d", "1/3", "2/3", 0.5]], "relaxed_in": "r²SCAN", "starting_structure": "a calculated one from the Materials Project"}, "values": {"filled_shells": {"Hg 5d": {"electrons_per_atom": 10.0, "centre_eV": -7.63, "lower_mark_eV": -8.4, "upper_mark_eV": -6.8}}, "states_at_the_fermi_level_per_eV_per_atom": 0.42, "mean_states_per_eV_per_atom_in_ranges_from_the_fermi_level": {"−1.5 to 0 eV": 0.43, "−0.3 to 0 eV": 0.46, "0 to 0.3 eV": 0.41, "0 to 1.5 eV": 0.41}, "shares_at_the_fermi_level_percent": {"Ca 3d": 42, "Hg 5d": 1, "the rest": 56}, "states_at_the_fermi_level_per_eV_per_atom_of_its_element": {"Ca 3d": 0.54, "Hg 5d": 0.008}}, "ground_state": {"method": "r²SCAN", "program": "our DFT code", "energy_above_hull_meV_per_atom": 0, "magnetic_order": "none"}, "notes_on_the_results": {"notes": ["Within 1.5 eV of the Fermi level the density of states, per eV and atom and averaged over about 0.1 eV, is highest (0.65) at the upper end of that range. Within 1.5 eV of the Fermi level it is lowest (0.25) at the lower end of that range.", "The rest of the states lies in shells that aren't named, such as most elements' outer s, or in no orbital, as between the atoms. At the Fermi level it is so large that the named shells are a poor description. Most metals' empty p shells aren't projected on, so their neighbours' counts and shares take in part of that weight."]}, "run_times": {"this_property": ["Our DFT code, r²SCAN single point with density of states, 2 runs (3 atoms, 640 k-points, 4,050-point k-mesh for the density of states): 10 to 11 s each on 4 vCPUs (AMD EPYC).", "Of these, the runs added for the analysis of the shells (methods run: r²SCAN) used 40 vCPU-seconds.", "Of these, the runs added for the analysis of the Fermi level (methods run: r²SCAN) used 44 vCPU-seconds.", "A calculation may also rest on runs that weren't added for it."]}}